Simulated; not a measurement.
{"formula": "BaN2", "space_group": "C2/c", "property": "a calculation that gave no result", "of": {"calculation": "a core-hole calculation", "settings": {"element": "Ba", "functional": "hse06"}}, "method": {"name": "a core-hole calculation in HSE06, for the crystal as relaxed in r²SCAN", "program": "dft"}, "notes": ["The remaining notes are on the crystal's structure and ground state.", "r²SCAN makes azides too stable beside N₂. So an azide can seem stable though the real one would release energy by giving off N₂."], "caution": "The crystal's structure or ground state is in some doubt; see the notes after the results.", "structure": {"cell": {"a": 7.162, "b": 4.406, "c": 7.324, "beta": 105.28}, "sites": [["Ba", "4e", 0, 0.1989, 0.25], ["N", "8f", 0.2033, 0.3552, 0.9546]], "relaxed_in": "r²SCAN", "starting_structure": "a measured one from the Crystallography Open Database"}, "ground_state": {"method": "r²SCAN", "program": "dft", "energy_above_hull_meV_per_atom": 0, "magnetic_order": "antiferromagnetic"}, "notes_on_the_results": {"notes": ["The DFT code gave no binding energy for this hole.", "The remaining notes are on the crystal's structure and ground state.", "An estimate puts this formula's other structure higher. It rests on a stored DFT result in the DFT code's r²SCAN.", "Only some starts reach its moments, and DFT often gives such a metal moments that the real one lacks, so this one's may not be real.", "In its magnetic order, a distortion strains the crystal by up to 0.3%, which is averaged out in the structure that is given."]}, "run_times": {"this_calculation": ["HSE06 single point (12 atoms, 128 k-points, spin-polarised): 35 s on 16 vCPUs (AMD EPYC).", "HSE06 ΔSCF core-level binding energy from a ground state and a core-hole run (24 atoms, 4×4×4 k-mesh, spin-polarised): 63 min on 32 vCPUs (Intel Xeon).", "Together these used 34 vCPU-hours."]}}